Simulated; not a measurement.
{"formula": "La9Al3O2", "space_group": "P-3m1", "property": "surface energy and work function", "of": {"face": "(1 0 -1 1)", "terminations": ["La3Al3, with La6O2 at 2.53 Å beneath it as cut", "La6O2, with La3Al3 at 2.53 Å beneath it as cut"]}, "method": {"name": "r²SCAN on a slab", "program": "dft", "known_error": "In our r²SCAN tests, work functions were 0.2 eV too low on average and up to 0.7 (37 faces of 16 crystals), and five elements' mean surface energies within 21% of measurement; compounds' are untested."}, "notes": ["The surface stress is rough: in our test on one face of a metal, it went from 0.8 to 1.9 N/m with the mesh and the thickness.", "The slab's two sides differ, so its energy and stress are their means, and any pair of numbers is in the order of the terminations.", "The slab is bare and stoichiometric. A learned potential (PET-OMat) chose its cut and starting positions, from which r²SCAN relaxed it, with its middle held. A reconstruction may have been missed, and no other thickness was tried."], "values": {"mean_surface_energy_J_per_m2": 0.81, "work_function_eV": [2.53, 2.78], "mean_tensile_surface_stress_averaged_over_directions_N_per_m": 1.1, "outer_atoms_move_out_from_slab_middle_A": [{"La": {"least": 0.01, "greatest": 0.27}, "Al": -0.38}, {"O": 0.07, "La": -0.08}]}, "structure": {"cell": {"a": 7.141, "c": 8.758}, "sites": [["La", "3e", 0.5, 0, 0], ["La", "6i", 0.1682, 0.8318, 0.3327], ["Al", "1a", 0, 0, 0], ["Al", "2d", "1/3", "2/3", 0.6661], ["O", "2d", "1/3", "2/3", 0.1607]], "relaxed_in": "r²SCAN", "starting_structure": "a guess, made by putting other elements into a known structure and scaling its cell", "slab": {"atoms": 42, "thickness_A": 15.2, "surface_cell": {"a": 7.14, "b": 11.3, "gamma": 71.6}}}, "ground_state": {"method": "r²SCAN", "program": "dft", "energy_above_hull_meV_per_atom": 78, "magnetic_order": "none"}, "notes_on_the_results": {"notes": ["The cut breaks 15.7 La–Al (3.56 to 3.58 Å), 15.7 La–La (3.54 to 3.60 Å) and 2.6 La–O (2.50 to 2.54 Å) bonds per nm², for the two new faces together."]}, "run_times": {"this_property": ["The learned potential PET-OMat, first guess at the structure, which DFT may not use (14 atoms): 8 s on 4 vCPUs (Intel Xeon).", "The learned potential PET-OMat, screening and relaxations of candidate slabs, 3 runs (at most 112 atoms): from 36 s (1 face) to 7.2 min (13 faces) on 16 vCPUs (AMD EPYC), summing to 9.5 min.", "r²SCAN relaxation in a fixed cell, 4 runs (cell with vacuum): from 29 s (28 atoms, 36 k-points, 5 steps) to 3.1 min (42 atoms, 36 k-points, 5 steps) on 16 vCPUs (AMD EPYC), summing to 8.8 min.", "r²SCAN single point, 8 runs: from 14 s (14 atoms, 8×8×8 k-mesh) to 3.3 min (42 atoms, 64 k-points, cell with vacuum) on 16 vCPUs (AMD EPYC), summing to 12 min.", "Together these used 8.1 vCPU-hours.", "These runs were for 4 cuts of its faces together."]}}